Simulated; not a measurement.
{"formula": "K3Ce2PaS6", "space_group": "C2/m", "property": "plasma frequency and Fermi velocity", "method": {"name": "r²SCAN+rVV10", "program": "The DFT code and BoltzTraP2 26.3.1", "known_error": "In our tests on 28 metals, its plasma frequencies missed the measured ones by 13% in the median and were mostly too high, most of all in the magnets Fe and FeSn, at 1.7 and 2.6 times the measured."}, "notes": ["BoltzTraP2 interpolated the bands from 4044 irreducible k-points. The sums over the Fermi surface are at 300 K, without spin–orbit coupling. The plasma frequency is Drude's, unscreened. All electrons are taken to have one mean free path λ, which isn't calculated. Correlations that make electrons heavier are left out.", "In reality an actinide's 5f bands are much changed by spin–orbit coupling and by correlation, which are left out, so these figures are only a rough guide wherever those bands reach the Fermi level.", "These are the figures of the magnetic order that is given, and can change much with that order.", "Where Ce's 4f states lie at the Fermi level, their correlation can make the real velocity and plasma frequency far lower.", "The remaining notes are on the crystal's structure and ground state.", "Few compounds of Pa have been made, so a missing competing phase is likelier than usual.", "r²SCAN leaves the 4f electron of trivalent Ce at the Fermi level, which can make an insulator a metal. A partly filled 4f shell has several states in r²SCAN, and a calculation can end in one that is up to 0.1 eV per atom above the lowest.", "A partly filled 5f shell has several states in r²SCAN, and a calculation can end in one that is up to 0.1 eV per atom above the lowest, with another gap and another ranking of the magnetic orders.", "r²SCAN puts the filled 5f levels of protactinium too high and the empty ones too low, which can close a gap, and then makes its magnetic order unreliable.", "r²SCAN+rVV10 can give a metal moments that are too large, or that the real one lacks, and can choose the wrong order."], "caution": "The crystal's structure or ground state is in some doubt; see the notes after the results.", "values": {"plasma_frequency_eV": 0.81, "rms_fermi_velocity_1e5_m_per_s": 1.14, "resistivity_times_mean_free_path_1e-16_ohm_m2": 103, "lowest_plasma_frequency_eV": 0.69, "highest_plasma_frequency_eV": 0.9, "resistivity_times_mean_free_path_along_best_axis_1e-16_ohm_m2": 82.1, "resistivity_times_mean_free_path_along_worst_axis_1e-16_ohm_m2": 135, "spin_polarisation_of_current_percent": 83}, "structure": {"cell": {"a": 7.225, "b": 12.507, "c": 7.669, "beta": 108.35}, "sites": [["K", "2a", 0, 0, 0], ["K", "4g", 0, 0.3314, 0], ["Ce", "4h", 0, 0.1675, 0.5], ["Pa", "2d", 0, 0.5, 0.5], ["S", "4i", 0.2465, 0, 0.7104], ["S", "8j", 0.2323, 0.3391, 0.7117]], "relaxed_in": "r²SCAN+rVV10", "starting_structure": "a calculated one from the Alexandria database"}, "ground_state": {"method": "r²SCAN+rVV10", "program": "dft", "energy_above_hull_meV_per_atom": 34, "magnetic_order": "ferromagnetic"}, "notes_on_the_results": {"notes": ["The plasma frequency is 0.90 eV at 14° from the normal to the bc plane, 0.82 at 14° from c and 0.69 along b, with a root mean square of 0.81.", "The resistivity times λ is 82.1 × 10⁻¹⁶ Ω m² normal to the bc plane, 105 along c and 135 along b, with a harmonic mean of 103.", "The mean plasma frequency is 0.77 eV for the majority spin and 0.24 eV for the minority spin, which add in squares. In these sums the two spins have 0.50 and 0.02 states per eV and atom, with root-mean-square velocities of 1.11 and 1.56 × 10⁵ m/s. With one relaxation time, the current's spin polarisation is 83%, in favour of the majority spin.", "The remaining notes are on the crystal's structure and ground state.", "The ground state's moments on protactinium are the spins alone, without the orbital moments that spin–orbit coupling brings. The real moments on protactinium, and their order, may be quite different, or they may vanish.", "Spin–orbit coupling takes the ground state's density of states at the Fermi level from 0.54 to 0.76 per eV per atom. So large a change may come from a sharp peak, and is then unreliable."]}, "run_times": {"this_property": ["r²SCAN+rVV10 single point with band energies, 16 runs (12 atoms, 256 k-points, spin-polarised): from 5.1 min (bands at 320 k-points) to 11 min (bands at 486 k-points) on 16 vCPUs (Intel Xeon), summing to 1.8 h.", "BoltzTraP2, band interpolation and Boltzmann transport, 4 runs (12 atoms, 14 bands): from 4 s (77 irreducible k-points) to 11 s (1,459 irreducible k-points) on 4 vCPUs (Intel Xeon), summing to 24 s.", "BoltzTraP2, band interpolation and Boltzmann transport (12 atoms, 14 bands, 4,044 irreducible k-points): 45 s on 32 vCPUs (AMD EPYC).", "Together these used 29 vCPU-hours."]}}